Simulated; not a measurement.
{"formula": "Ru2Si3", "space_group": "Pbcn", "property": "lattice thermal conductivity", "of": {"temperature_K": 600}, "method": {"name": "the phonons' Boltzmann equation with three-phonon, four-phonon and isotope scattering, and wave-like tunnelling between branches, on forces from r²SCAN", "program": "The DFT code, phono3py 4.13 and FourPhonon 1.3, with our own scripts for the force constants", "known_error": "Our test against measurement left out runs that failed such a check."}, "notes": ["An element's sites are numbered in the order in which the structure lists them.", "Wavevectors q are in the reciprocal axes of the conventional cell.", "The remaining notes are on the crystal's structure and ground state.", "In an intermetallic compound, boride, carbide or silicide of a transition metal, the gap in r²SCAN can be too wide as well as too narrow."], "caution": "Some of these results are doubtful; see the notes after them.", "structure": {"cell": {"a": 11.084, "b": 8.946, "c": 5.536}, "sites": [["Ru", "4c", 0, 0.0399, 0.25], ["Ru", "4c", 0, 0.5761, 0.25], ["Ru", "8d", 0.2456, 0.1877, 0.2372], ["Si", "8d", 0.0739, 0.2062, 0.9428], ["Si", "8d", 0.1328, 0.3972, 0.3964], ["Si", "8d", 0.1792, 0.0631, 0.5869]], "relaxed_in": "r²SCAN", "starting_structure": "a calculated one from the Materials Project"}, "values": {"conductivity_W_per_m_K": null}, "ground_state": {"method": "r²SCAN", "program": "dft", "energy_above_hull_meV_per_atom": 0, "magnetic_order": "none"}, "notes_on_the_results": {"notes": ["The conductivity isn't settled, since the mesh of phonons is too coarse for it.", "The solution itself came to 1.95 W/(m K), as a mean over directions. That and the figures below may be far off, and count as no values. The force constants were fitted to the forces in 36 randomly displaced supercells, with Born charges found by perturbation theory with r²SCAN.", "By direction, the solution came to 1.64 W/(m K) along a, 1.75 along b and 2.47 along c. These values by direction aren't settled, since the mesh of phonons is too coarse for them.", "The heat capacity is 2.89 MJ/(m³ K). In displacements as large as classical thermal motion's, the cubic forces are 17% of the harmonic ones. The strongest bonds set that figure, which says little of a loosely held atom. Over all the modes, most of which carry little heat, the phonons' widths are on average 5.8% of their frequencies. Four-phonon collisions make 19% of the scattering of those that carry the heat.", "Half of the heat is carried by phonons below 63 cm⁻¹, and nine tenths below 206, in a spectrum that reaches 513 and whose widest gap runs from 381 to 410. Half is carried by free paths of over 15 nm, in modes that hold 0.22% of the heat capacity. Half is carried by phonons that are faster than 3.8 km/s, and half by those that live longer than 3.4 ps. These medians follow whichever modes still carry the heat, so more scattering can raise them.", "By frequency, in steps of 50 cm⁻¹ from zero, the shares of the heat are 20, 42, 20, 8, 5 and 2%, with 3% above 300. By branch, counted from the lowest at each wavevector, the first 6 carry 20, 16, 23, 0, 0 and 1%, and the other 114 together 40%.", "These are the 8 modes with the largest shares of the heat on this mesh of 105 wavevectors, each with its number of equivalent wavevectors, its frequency, speed and lifetime, and their joint share: branch 3 at q = (0, 0, 1/7), ×2, 64 cm⁻¹, 7.2 km/s, 12 ps, 12.3%; branch 3 at q = (0, 1/5, 0), ×2, 56 cm⁻¹, 7.2 km/s, 10 ps, 9.1%; branch 1 at q = (1/3, 0, 1/7), ×4, 55 cm⁻¹, 4.1 km/s, 9.9 ps, 6.3%; branch 2 at q = (0, 1/5, 1/7), ×4, 48 cm⁻¹, 4.0 km/s, 9.9 ps, 5.4%; branch 2 at q = (1/3, 1/5, 0), ×4, 50 cm⁻¹, 3.9 km/s, 8.3 ps, 4.9%; branch 1 at q = (1/3, 0, 0), ×2, 39 cm⁻¹, 3.7 km/s, 9.2 ps, 3.4%; branch 1 at q = (0, 0, 1/7), ×2, 33 cm⁻¹, 3.6 km/s, 12 ps, 3.3%; branch 12 at q = (0, 1/5, 2/7), ×4, 135 cm⁻¹, 5.8 km/s, 2.4 ps, 2.1%. The modes nearest Γ also stand for the longer waves that the mesh misses, so their shares, and those of the lowest frequencies, depend on the mesh. The four-phonon rates are sampled at random, so the lifetime and share of a mode that is scattered mostly that way can be far off.", "It would be 21% higher without four-phonon scattering, 1% higher with one isotope of each element, and the same by relaxation times, which treat every collision as resisting the flow. Tunnelling between modes gives 35% of it, or 0.68 W/(m K), which is left out of the shares of the heat above. Our own correction for the longest sound waves, which phono3py's mesh samples poorly, gives 14% of the conductivity. In grains of 100 nm, whose walls scatter every phonon, it is 1.66 W/(m K), or 85% as much. Of the heat in those grains, tunnelling aside, half is carried below 89 cm⁻¹ and nine tenths below 228, and the lowest three branches carry 49%. Tunnelling isn't calculated again for the mean values without four-phonon scattering, with one isotope of each element and in grains, but is held at 0.68 W/(m K).", "By the fitted force constants, the lowest optical mode at Γ is 69 cm⁻¹, with 85% of its kinetic energy on Si (76% on Si2) and 15% on Ru (14% on Ru3); and the lowest mode of the waves that double the cell, at q = (1/2, 0, 0), is 57 cm⁻¹, moving the atoms mostly along c, with 70% of its kinetic energy on Ru (34% on Ru3 and 19% on Ru1) and 30% on Si (11% on Si2 and 10% on Si1).", "At 600 K its phonons are strongly damped. Heat then also shifts their frequencies, which is left out, and can change the value by a third or more.", "A separate calculation of its harmonic spectrum, by frozen waves, found no imaginary mode at its own wavevectors.", "The remaining notes are on the crystal's structure and ground state.", "Learned potentials relaxed some other structures of this formula and put them higher, and DFT didn't calculate them, so one may still be lower."]}, "run_times": {"this_property": ["Drawing of randomly displaced supercells: 3 s on 4 vCPUs (AMD EPYC).", "r²SCAN single point, 40 runs: from 23 s (160 atoms, 3 k-points) to 2.1 min (200 atoms, 2×2×2 k-mesh) on 16 vCPUs (AMD EPYC), summing to 34 min.", "r²SCAN DFPT permittivity and Born charges with their ground state (40 atoms, 90 k-points, further k-points of its own for the field's response): 7.2 min on 16 vCPUs (AMD EPYC).", "phono3py and FourPhonon, phonon Boltzmann transport with three-phonon scattering and randomly sampled four-phonon processes, after a fit of force constants to given forces (40 atoms, 105 three-phonon q-points): 8.1 min on 16 vCPUs (AMD EPYC).", "Together these used 13 vCPU-hours."]}}